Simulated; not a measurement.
{"formula": "Ca2SnO4", "space_group": "Pbam", "property": "point defect", "of": {"defect": "Nd on Ca's site"}, "method": {"name": "r²SCAN supercell at one k-point, searched from several starting structures in PBEsol, corrected for its size, and set against HSE06's band edges, with the energies of the states that are stable or nearly so from a larger supercell of 224 atoms, with the 4f electrons of Nd held in the core, as many as Nd³⁺ has", "program": "VASP 6.6.1, with our DFT code for the band edges and the permittivity, and pydefect 0.10.1 for the correction", "known_error": "This sort of defect wasn't checked systematically, but donors' levels deeper than 0.1 eV were 0.4 eV from measured ones on average, and anion vacancies' 0.6 eV; any level at which the 4f shell of Nd gains or loses an electron is missing, and so is any charge that needs one; formation energies were 0.5 eV off for Schottky and Frenkel pairs, nearly all in halides, and a like calculation of neutral oxygen vacancies was 0.8 eV off; those tests had no larger supercell."}, "notes": ["Charges from +1 to −1 were calculated, in a supercell of 84 atoms whose images lie 11.3 Å apart. There, at one mean-value k-point, away from Γ, VASP relaxed 15 defect structures with PBEsol, and then, with r²SCAN, the best at each charge that the defect held. A relaxation stops, often at its first step in the second functional, once it is predicted to gain under 4 meV more in the first or 8 meV in the second, and that gain is counted. One that runs out of steps may have up to 50 meV left. The size correction (after Kumagai and Oba) uses a static permittivity of 10.6 to 12.8 by axis.", "The remaining notes are on the crystal's structure and ground state.", "The gap in r²SCAN is typically 20 to 30% too narrow, by our tests."], "caution": "Some of these results are doubtful; see the notes after them.", "structure": {"cell": {"a": 5.743, "b": 9.717, "c": 3.266}, "sites": [["Ca", "4g", 0.0702, 0.3184, 0], ["Sn", "2b", 0, 0, 0.5], ["O", "4g", 0.2274, 0.0483, 0], ["O", "4h", 0.1357, 0.8073, 0.5]], "relaxed_in": "r²SCAN", "starting_structure": "a measured one from the Crystallography Open Database"}, "values": {"host_band_gap_eV": 4.5, "stable_charges": [1, 0], "transition_levels": [{"charges": "+1/0", "above_valence_band_eV": 4.46, "below_conduction_band_eV": 0.04, "kind": "shallow donor"}], "formation_energy_with_fermi_level_at_valence_band_top_eV": {"+1": -2.93, "0": 1.52, "-1": 6.35}, "formation_energy_with_fermi_level_in_mid_gap_eV": -0.69, "growth_for_these_energies": {"favours_the_defect": "most", "chemical_potentials_from_elements_at_0_K_eV": {"Nd": -4.39, "Ca": -3.31}, "in_equilibrium_with": ["elemental Sn", "solid CaO from the Materials Project", "solid Nd₂Sn₂O₇ from the Materials Project"]}}, "ground_state": {"method": "r²SCAN", "program": "our DFT code", "energy_above_hull_meV_per_atom": 0, "magnetic_order": "none"}, "notes_on_the_results": {"notes": ["Aligned by the mean electrostatic potential, HSE06's valence-band top lies 0.72 eV below r²SCAN's, and its conduction-band bottom 0.25 eV above r²SCAN's, whose gap is 3.52 eV with the supercell's settings. These values leave out spin–orbit coupling, which hardly changes the ground state's gap. Unless it is said below, a deep level stays put while those edges move, so its depth changes by that edge's shift.", "With r²SCAN, VASP also relaxed the states that are stable or nearly so in a larger supercell, of 224 atoms whose images lie 15.0 Å apart, and corrected them likewise. That changed their energies by −0.01 eV at +1. The results include those changes, while the structures and any other state's energy are the first cell's. Counting from the valence-band top, the first cell alone gave (+1/0) shallow, about 0.039 eV from the conduction-band bottom by a hydrogen-like model.", "The level (+1/0) is shallow: no deeper state of its electron was found by a search that began in PBEsol, and a hydrogen-like model with a calculated band mass of 0.39 free-electron masses binds it by roughly 0.039 eV. No negative state was found to be stable in the gap (though the crossing (+1/−1) lies only 0.15 eV inside the conduction band).", "At a charge of +1, it has 7 O at 2.34 to 2.72 Å, where Ca had 7 O at 2.35 to 2.78 Å.", "At a charge of −1 it or the atoms near it can rearrange, but the best such structure that was found misses being stable by 0.33 eV where it comes nearest: it has 7 O at 2.30 to 2.80 Å, where Ca had 7 O at 2.35 to 2.78 Å, and one O atom has moved 1.2 Å off its site.", "The 4f electrons of Nd are held in the core, so any band edge, level or trapping that they would bring is left out. At a charge of −1 the extra electrons spread widely from each of the search's usual starting structures that settled in PBEsol, whose conduction band lies too low. So four distorted starting structures were relaxed again at a k-point where that band lies 0.92 eV higher. The lowest structure that kept those electrons localised was relaxed in r²SCAN at the usual k-point, and kept them there too.", "O₂ is taken as no richer than at 1000 K and 1 bar, and all else is at 0 K. With the Fermi level less than 2.93 eV above the valence-band top its energy is below zero, so it would form until it had pushed the Fermi level back.", "Only the nearest neighbours are listed, so longer bonds may be left out. HSE06 often makes so wide a gap too narrow, by a few tenths of an eV or, in the widest, by over 2 eV, so levels may lie further from one edge or both than is given, and one just inside the true gap may be missed. The edges' error also passes into the formation energies of charged states, and of those with a shallow or localised carrier."]}, "run_times": {"this_property": ["Our DFT code, r²SCAN single point (14 atoms, 60 k-points): 6 s on 4 vCPUs (Intel Xeon 6975P-C).", "Our DFT code, HSE06 single point with band energies (14 atoms, 30 k-points, bands at 7 k-points): 50 s on 16 vCPUs (AMD EPYC).", "Our DFT code, r²SCAN single point with band energies (14 atoms, 135 k-points, bands at 4 k-points): 12 s on 4 vCPUs (AMD EPYC).", "Our DFT code, r²SCAN DFPT Γ-point phonons, permittivity and Born charges with their ground state (14 atoms, 60 k-points, further k-points of its own for the field's response): 73 s on 4 vCPUs (Intel Xeon).", "pydefect, finite-size charge corrections, 19 runs: 2 to 3 s each on 4 vCPUs (Intel Xeon), summing to 40 s.", "Its runs, timed or not, include those on the perfect crystal, and any on an element, but not those behind its hull of competing phases."]}}